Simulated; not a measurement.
{"formula": "PuPt2", "space_group": "Fd-3m", "property": "a calculation that gave no result", "of": {"calculation": "a slab", "settings": {"faces": 3, "most_electrons": 2100, "hybrid_electrons": 1200, "states": true, "thickness": 12, "hybrid": false}, "face": "(3 1 1)", "cut": "1 of 2"}, "method": {"name": "a slab, for the crystal as relaxed in r²SCAN", "program": "dft"}, "notes": ["The remaining notes are on the crystal's structure and ground state.", "A partly filled 5f shell has several states in r²SCAN, and a calculation can end in one that is up to 0.1 eV per atom above the lowest, with another gap and another ranking of the magnetic orders. In our tests, r²SCAN's volumes for metals with moments on plutonium ran from 6% too small to 10% too large.", "The ground state's moments on plutonium are the spins alone, without the orbital moments that spin–orbit coupling brings. The real moments on plutonium, and their order, may be quite different, and in many such metals they vanish.", "DFT can miss strong correlation in the 5f bands of plutonium, so the real states at the Fermi level may be quite different.", "r²SCAN can give a metal moments that are too large, or that the real one lacks, and can choose the wrong order."], "caution": "The crystal's structure or ground state is in some doubt; see the notes after the results.", "structure": {"origin_choice": 2, "cell": {"a": 7.703}, "sites": [["Pu", "8a", 0.125, 0.125, 0.125], ["Pt", "16d", 0.5, 0.5, 0.5]], "relaxed_in": "r²SCAN", "starting_structure": "a measured one from the Crystallography Open Database"}, "ground_state": {"method": "r²SCAN", "program": "dft", "energy_above_hull_meV_per_atom": 0, "magnetic_order": "ferromagnetic", "kind_of_order_is_decided_in_this_method": false}, "notes_on_the_results": {"notes": ["The slab of (3 1 1) gave no values. A run needed more time or memory than it was given.", "The remaining notes are on the crystal's structure and ground state.", "The magnetic order is undecided, since an order that lay near or below parallel spins in rougher runs has no final run on this structure.", "A distortion to a lower symmetry strains the crystal by up to 0.5% and shifts atoms by up to 0.03 Å, which is averaged out in the structure that is given."]}, "run_times": {"this_calculation": ["The learned potential PET-OMat, first guess at the structure, which DFT may not use (12 atoms): 11 s on 4 vCPUs (AMD EPYC).", "The learned potential PET-OMat, screening and relaxations of candidate slabs, 4 runs (at most 96 atoms): from 52 s (1 face) to 3.4 min (7 faces) on 16 vCPUs (AMD EPYC), summing to 6.9 min.", "r²SCAN relaxation in a fixed cell, with its SCF unconverged, 9 runs (spin-polarised, cell with vacuum): from 11 min (24 atoms, 49 k-points) to 4.7 h (60 atoms, 16 k-points) on 16 vCPUs, summing to 16 h.", "r²SCAN relaxation in a fixed cell, with its SCF unconverged (36 atoms, 28 k-points, spin-polarised, cell with vacuum): 76 s on one H100 GPU.", "r²SCAN relaxation in a fixed cell (60 atoms, 16 k-points, spin-polarised, cell with vacuum, 5 steps): 64 min on one H100 GPU.", "r²SCAN relaxation in a fixed cell, 2 runs (spin-polarised, cell with vacuum): 87 min (24 atoms, 49 k-points, 5 steps) and 4.0 h (36 atoms, 28 k-points, 4 steps) on 32 vCPUs (Intel Xeon).", "r²SCAN relaxation in a fixed cell (36 atoms, 28 k-points, spin-polarised, cell with vacuum, 5 steps): 50 min on 16 vCPUs (Intel Xeon).", "r²SCAN single point, with its SCF unconverged, 2 runs (60 atoms, 30 k-points, spin-polarised, cell with vacuum): 83 min to 5.2 h each on 32 vCPUs.", "r²SCAN single point, with its SCF unconverged, 2 runs (36 atoms, 60 k-points, spin-polarised, cell with vacuum): 36 to 94 min each on 16 vCPUs (Intel Xeon).", "r²SCAN single point, out of memory (60 atoms, 30 k-points, spin-polarised, cell with vacuum): 6 s on 32 vCPUs (Intel Xeon).", "r²SCAN relaxation in a fixed cell, out of memory, 3 runs (spin-polarised, cell with vacuum): from 3 s (48 atoms, 25 k-points) to 8 s (60 atoms, 16 k-points) on 32 vCPUs (Intel Xeon), summing to 18 s.", "r²SCAN relaxation in a fixed cell, unfinished (36 atoms, 28 k-points, spin-polarised, cell with vacuum): 5.0 h on 32 vCPUs (Intel Xeon).", "r²SCAN single point, 3 runs (spin-polarised, cell with vacuum): from 1.8 h (24 atoms, 100 k-points) to 2.4 h (36 atoms, 60 k-points) on 32 vCPUs, summing to 6.1 h.", "r²SCAN single point (12 atoms, 900 k-points, spin-polarised): 47 s on one H100 GPU.", "r²SCAN single point, 2 runs (spin-polarised): 5.4 min (12 atoms, 900 k-points) and 38 min (24 atoms, 100 k-points, cell with vacuum) on 16 vCPUs (Intel Xeon).", "Together these used 1050 vCPU-hours and 66 min of an H100."]}}